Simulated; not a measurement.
{"formula": "CuMn2O6", "space_group": "P-31m", "property": "electric field gradients and quadrupole couplings", "method": {"name": "r²SCAN+U (U = 3 eV on Cu and 1.7 eV on Mn)", "program": "dft", "known_error": "In our tests on 74 crystals, none a known magnet or with a U, 83 quadrupole couplings lay typically 10% from the measured ones, but small ones can be far off, and in four salts with nearly degenerate d orbitals Fe's Mössbauer splittings were mostly 1.6 to 3 times too large."}, "notes": ["The gradients are for atoms at rest. Vzz is the tensor's principal value of largest size. A coupling is the size of eQVzz/h, for the isotope's tabulated quadrupole moment Q (Stone, IAEA, INDC(NDS)-0833, 2021).", "The remaining notes are on the crystal's structure and ground state.", "r²SCAN+U can choose the wrong magnetic order, or give one to a crystal that really has none."], "caution": "Some of these results are doubtful; see the notes after them.", "values": {"sites": {"Cu": {"Vzz_1e21_V_per_m2": -6.42, "asymmetry": 0.37, "Vzz_axis": "towards a neighbouring O", "isotope": "63Cu", "quadrupole_coupling_size_MHz": 34.2, "highest_NQR_line_MHz": 17.5}, "Mn": {"Vzz_1e21_V_per_m2": -0.64, "asymmetry": 0.74, "isotope": "55Mn", "quadrupole_coupling_size_MHz": 5.14, "highest_NQR_line_MHz": 1.42}, "O": {"Vzz_1e21_V_per_m2": -7.3, "asymmetry": 0.42, "isotope": "17O", "quadrupole_coupling_size_MHz": 4.52, "highest_NQR_line_MHz": 1.31}}}, "structure": {"cell": {"a": 4.856, "c": 4.164}, "sites": [["Cu", "1a", 0, 0, 0], ["Mn", "2d", "1/3", "2/3", 0.5], ["O", "6k", 0.3539, 0, 0.2552]], "relaxed_in": "r²SCAN+U (U = 3 eV on Cu and 1.7 eV on Mn)", "starting_structure": "a calculated one, made by putting other elements into a structure from the Materials Project or the Crystallography Open Database and relaxing it with the learned potential PET-OMat"}, "ground_state": {"method": "r²SCAN+U", "program": "dft", "energy_above_hull_meV_per_atom": 151, "magnetic_order": "ferrimagnetic"}, "notes_on_the_results": {"notes": ["By Löwdin's projections, Cu's d orbitals hold 9.10 electrons, and dxy + dx²−y² − (dxz + dyz)/2 − dz² is −0.26, with z along the axis of Vzz. These counts move charge from anions to cations, so they compare only between sites with like neighbours, and to about 0.03 electron. A positive imbalance makes Vzz more positive, but uneven p orbitals, which aren't counted, often outweigh it.", "At Mn and O, a coarser mesh of k-points may change the gradient by up to a quarter, or by 0.04 × 10²¹ V/m² where it is small.", "The gradients are those of the magnetic state, whose order, uneven filling of the orbitals or slight distortion can give a site a gradient or an asymmetry that the structure's symmetry forbids. Where it makes a site's atoms differ, the largest is given. Vzz runs from −7.30 to −2.76 at O. An NQR line leaves out the hyperfine field of that order, which would split it.", "The remaining notes are on the crystal's structure and ground state.", "In its magnetic order, a distortion strains the crystal by up to 2.7% and shifts atoms by up to 0.07 Å, which is averaged out in the structure that is given.", "The electrons with a U may settle in several states, and this is the lowest that a search found in this cell.", "The crystal comes out as a metal with its U, which suits insulators: a U favours moments, and an order of charges or orbitals that would open a gap can be missed."]}, "run_times": {"this_property": ["r²SCAN+U single point with electric field gradients, 2 runs (9 atoms, spin-polarised): 77 s (2,304 k-points) and 2.4 min (4,800 k-points) on 16 vCPUs (AMD EPYC).", "r²SCAN+U single point (9 atoms, 1,008 k-points, spin-polarised): 46 s on 16 vCPUs (AMD EPYC).", "Together these used 71 vCPU-minutes."]}}